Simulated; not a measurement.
{"formula": "Ba3Dy2O5Cl2", "space_group": "I4/mmm", "property": "phonon spectrum", "method": {"name": "harmonic phonons by finite displacements in r²SCAN", "program": "Our DFT code for the forces and phonopy 4.13 for the interpolation, with our own scripts for the force constants and sums", "known_error": "In our tests of r²SCAN, 11 of 136 crystals with a measured structure had an imaginary mode, and in 7 crystals whose lowest mode was at 20i to 73i cm⁻¹, VASP's lay within 9 cm⁻¹ of it."}, "notes": ["The force constants are from frozen waves at 4 distinct wavevectors, on a superlattice that is at least 8 Å across.", "The LO–TO splitting is from Born charges and ε∞ found by perturbation theory in our DFT code with r²SCAN.", "The optical frequencies at Γ are without the shift of the longitudinal modes.", "The zone's boundary is listed only where a wave doubles the cell.", "The dispersion's lines are in the reciprocal axes of the conventional cell, and run from Γ up to the wave that doubles the primitive cell. A point with * is interpolated, which is least sure for the lowest branches, and can make a real mode imaginary. At ζ = 0 the longitudinal modes have their shift for that direction. On a superlattice under 10 Å across, a low mode with * can be off by half or more, as one was in our test of HfVGe.", "A negative frequency is an imaginary one.", "Wavevectors q are in the reciprocal axes of the conventional cell.", "Our tests of these vibrations against measurement had no crystal with a partly filled 4f shell in the core.", "The remaining notes are on the crystal's structure and ground state.", "Dy is calculated as trivalent, with its 4f electrons held in the core, so their moment and levels are left out. Its PAW file is pslibrary's, regenerated with an added f projector that was set by agreement with VASP.", "The gap in r²SCAN is usually too narrow, but the 4f levels that are left out, above all Pr's and Tb's, can really lie inside a wide gap, and make the real one narrower still."], "caution": "Some of these results are doubtful; see the notes after them.", "values": {"has_imaginary_modes": true, "most_imaginary_frequency_cm-1": -93, "most_imaginary_at": "q = (1/2, 1/2, 0)", "highest_frequency_cm-1": 727, "optical_frequencies_at_gamma_cm-1": [-47, -47, 45, 45, 71, 96, 100, 100, 115, 115, 118, 127, 127, 141, 141, 155, 155, 166, 167, 174, 187, 189, 210, 210, 211, 211, 301, 379, 465, 465, 466, 466, 692], "highest_longitudinal_frequency_at_gamma_cm-1": 727, "frequencies_at_zone_boundary_cm-1": {"q = (1/2, 1/2, 0)": [-93, -92, 14, 20, 27, 61, 71, 88, 90, 97, 97, 99, 101, 110, 121, 129, 140, 147, 167, 168, 182, 194, 194, 207, 207, 212, 212, 273, 273, 371, 382, 516, 517, 579, 666, 711], "q = (1/2, 0, 1/2)": [-51, -27, 29, 47, 71, 85, 88, 91, 92, 101, 111, 116, 125, 127, 129, 130, 137, 151, 168, 171, 172, 178, 179, 222, 237, 243, 245, 251, 296, 309, 340, 457, 458, 563, 624, 697], "q = (0, 0, 1)": [-47, -47, 21, 21, 37, 37, 42, 75, 101, 103, 103, 111, 111, 124, 129, 129, 141, 141, 155, 155, 167, 174, 187, 189, 206, 210, 210, 211, 211, 366, 379, 465, 465, 466, 466, 726]}, "dispersion_cm-1": {"(ζ, 0, 0)": {"ζ = 0": [-47, 0, 0, 0, 38, 45, 45, 71, 96, 100, 103, 115, 115, 118, 127, 140, 141, 141, 155, 155, 166, 167, 174, 187, 189, 210, 210, 211, 301, 313, 379, 465, 465, 466, 558, 692], "ζ = 1/2*": [-51, -27, 29, 47, 71, 85, 88, 91, 92, 101, 111, 118, 120, 127, 129, 130, 140, 151, 168, 169, 173, 178, 180, 221, 238, 243, 245, 251, 296, 309, 340, 457, 458, 563, 624, 697], "ζ = 1": [-47, -47, 21, 21, 37, 37, 42, 75, 101, 103, 103, 111, 111, 124, 129, 129, 141, 141, 155, 155, 167, 174, 187, 189, 206, 210, 210, 211, 211, 366, 379, 465, 465, 466, 466, 726]}, "(ζ, ζ, 0)": {"ζ = 0": [-47, 0, 0, 0, 38, 45, 45, 71, 96, 100, 103, 115, 115, 118, 127, 140, 141, 141, 155, 155, 166, 167, 174, 187, 189, 210, 210, 211, 301, 313, 379, 465, 465, 466, 558, 692], "ζ = 1/4*": [-46, 24, 33, 49, 55, 59, 74, 81, 94, 101, 114, 117, 126, 129, 134, 136, 144, 145, 159, 162, 165, 178, 180, 191, 194, 202, 245, 255, 311, 329, 355, 488, 488, 542, 611, 693], "ζ = 1/2": [-93, -92, 14, 20, 27, 61, 71, 88, 90, 97, 97, 99, 101, 110, 121, 129, 140, 147, 167, 168, 182, 194, 194, 207, 207, 212, 212, 273, 273, 371, 382, 516, 517, 579, 666, 711]}, "(0, 0, ζ)": {"ζ = 0": [-47, -47, 0, 0, 0, 45, 45, 96, 99, 100, 100, 115, 115, 119, 127, 127, 141, 141, 155, 155, 166, 174, 187, 189, 206, 210, 210, 211, 211, 366, 379, 465, 465, 466, 466, 727], "ζ = 1/2*": [-47, -47, 13, 13, 26, 42, 42, 86, 101, 101, 101, 113, 113, 122, 128, 128, 141, 141, 155, 155, 166, 174, 187, 189, 206, 210, 210, 211, 211, 366, 379, 465, 465, 466, 466, 727], "ζ = 1": [-47, -47, 21, 21, 37, 37, 42, 75, 101, 103, 103, 111, 111, 124, 129, 129, 141, 141, 155, 155, 167, 174, 187, 189, 206, 210, 210, 211, 211, 366, 379, 465, 465, 466, 466, 726]}}, "density_of_states": {"bin_width_cm-1": 40, "percent_of_modes": [5, 8, 18, 17, 13, 8, 4, 3, 4, 1, 0, 3, 3, 1, 2, 1, 0, 3, 0], "percent_imaginary": 4.7}, "mean_frequency_cm-1": null, "zero_point_energy_meV_per_atom": null, "vibrational_entropy_J_per_K_mol_atoms": null, "isochoric_heat_capacity_J_per_K_mol_atoms": null}, "structure": {"cell": {"a": 4.423, "c": 24.914}, "sites": [["Ba", "2a", 0, 0, 0], ["Ba", "4e", 0, 0, 0.1617], ["Dy", "4e", 0, 0, 0.4146], ["O", "2b", 0, 0, 0.5], ["O", "8g", 0, 0.5, 0.0968], ["Cl", "4e", 0, 0, 0.2948]], "relaxed_in": "r²SCAN", "starting_structure": "a calculated one from the Open Quantum Materials Database"}, "ground_state": {"method": "r²SCAN", "program": "our DFT code", "energy_above_hull_meV_per_atom": 0, "magnetic_order_without_4f_moments": "none"}, "notes_on_the_results": {"notes": ["There are imaginary modes at 4 of the 4 wavevectors that were calculated. The lowest calculated mode is 93i cm⁻¹ at q = (1/2, 1/2, 0). It has 80% of its kinetic energy on O and 15% on Ba. O moves furthest. So the crystal would distort at 0 K, unless zero-point motion prevents it. Heat can make such a structure stable, which harmonic phonons can't show.", "The sums over the modes don't count as values, since they need every mode to be real. With every imaginary mode, which is 4.7% of all, taken as a real one of the same size, the sums over the zone give a mean frequency of 205 cm⁻¹, a zero-point energy of 38.2 meV per atom, and at 298 K an entropy of 34.9 and a heat capacity of 22.3 J/(K·mol of atoms). The lowest gap in the spectrum runs from 382 to 457 cm⁻¹."]}, "run_times": {"this_property": ["Our DFT code, r²SCAN single point, 13 runs (12 atoms, 72 k-points): 11 to 30 s each on 4 vCPUs (AMD EPYC), summing to 5.4 min.", "Our DFT code, r²SCAN single point, 25 runs (24 atoms, 36 k-points): 15 to 22 s each on 16 vCPUs, summing to 7.4 min.", "Our DFT code, r²SCAN DFPT permittivity and Born charges with their ground state (12 atoms, 49 k-points, 128-point k-mesh for the field's response in a reduced basis, 320-point k-mesh for the sum of the electric susceptibility): 78 s on 16 vCPUs (AMD EPYC).", "phonopy, phonon spectrum and thermal properties from given force constants (12 atoms): 6 s on 4 vCPUs (Intel Xeon).", "phonopy, phonon density of states from given force constants (12 atoms): 3 s on 4 vCPUs (Intel Xeon).", "phonopy, phonon dispersion from given force constants (12 atoms): 2 s on 4 vCPUs (Intel Xeon).", "Together these used 2.7 vCPU-hours."]}}